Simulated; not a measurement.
{"formula": "CaTi4(PO4)6", "space_group": "R-3", "property": "dielectric response", "method": {"name": "r²SCAN perturbation theory, at 0 K", "program": "dft", "known_error": "In our tests against measurements, in r²SCAN, electronic permittivities under 5, in transition metals' compounds, were typically 10% off (4 crystals), and static ones under 20 were 4% off (85, mostly measured at room temperature)."}, "notes": ["The indices and the reflectance, at normal incidence, hold well below the gap and above the vibrations, and the polarisability is by Clausius and Mossotti's relation. A single permittivity is a mean over directions, and the single index and the reflectance follow from the mean electronic permittivity. The principal indices are listed lowest first, and the birefringence is their spread.", "Tensors have x along a and y in the plane of a and b, and a Born tensor is that of the atom at its site's listed position, with a row for each direction of the field. An element's sites are numbered in the structure's order.", "The listed frequencies are harmonic, at Γ and transverse, with each degenerate set given once. Stability away from Γ wasn't calculated.", "The remaining notes are on the crystal's structure and ground state.", "In a wide-gap oxide of Ti, V, Nb, Ta, Mo or W, the gap in r²SCAN is typically 0 to 15% below the measured edge of absorption, by our tests."], "structure": {"cell": {"a": 8.402, "c": 22.045}, "sites": [["Ca", "3a", 0, 0, 0], ["Ti", "6c", 0, 0, 0.1479], ["Ti", "6c", 0, 0, 0.3583], ["P", "18f", 0.0055, 0.2873, 0.7477], ["O", "18f", 0.0015, 0.812, 0.1929], ["O", "18f", -0.0089, 0.8171, 0.9135], ["O", "18f", 0.0666, 0.2134, 0.6949], ["O", "18f", 0.0672, 0.2165, 0.4047]], "relaxed_in": "r²SCAN", "starting_structure": "a calculated one from the Materials Project"}, "values": {"static_permittivity": 14.5, "electronic_permittivity": 3.56, "ionic_permittivity": 10.9, "refractive_index": 1.89, "principal_refractive_indices": [1.881, 1.889, 1.889], "birefringence": 0.009, "reflectance_below_the_gap": 0.094, "electronic_polarisability_Å3_per_formula_unit": 49.4, "static_permittivity_tensor": [[15.4, 0, 0], [0, 15.4, 0], [0, 0, 12.6]], "electronic_permittivity_tensor": [[3.57, 0, 0], [0, 3.57, 0], [0, 0, 3.54]], "born_charges_e": [{"site": "Ca", "mean": 2.64, "tensor": [[2.35, -0.11, 0], [0.11, 2.35, 0], [0, 0, 3.22]]}, {"site": "Ti1", "mean": 5.86, "tensor": [[5.69, -0.35, 0], [0.35, 5.69, 0], [0, 0, 6.21]]}, {"site": "Ti2", "mean": 5.85, "tensor": [[6.03, -0.68, 0], [0.68, 6.03, 0], [0, 0, 5.47]]}, {"site": "P", "mean": 4.71, "tensor": [[4.9, 0.16, 0.64], [-0.97, 4.82, -0.31], [0.95, 0.74, 4.4]]}, {"site": "O1", "mean": -2.25, "tensor": [[-1.54, 0.87, -0.95], [0.89, -2.58, 1.56], [-0.88, 1.31, -2.63]]}, {"site": "O2", "mean": -2.33, "tensor": [[-2.24, 1.21, -0.41], [1.23, -2.65, 0.72], [-0.64, 0.99, -2.11]]}, {"site": "O3", "mean": -2.13, "tensor": [[-1.57, 0.52, 0.6], [0.64, -2.38, -1.14], [0.6, -1.18, -2.43]]}, {"site": "O4", "mean": -2.34, "tensor": [[-1.49, 0.88, 0.38], [1.13, -3.87, -1.26], [0.67, -1.4, -1.65]]}], "infrared_active_frequencies_cm-1": [81, 126, 155, 171, 182, 210, 234, 241, 262, 289, 290, 301, 316, 331, 341, 360, 369, 430, 439, 480, 534, 566, 582, 586, 630, 660, 963, 988, 999, 1034, 1055, 1057, 1185, 1221], "permittivity_that_each_adds": [1.57, 0.26, 0.0, 0.01, 0.36, 0.11, 0.29, 0.75, 0.5, 0.05, 0.0, 0.33, 0.81, 1.76, 2.33, 0.1, 0.21, 0.03, 0.02, 0.01, 0.06, 0.0, 0.01, 0.06, 0.05, 0.0, 0.4, 0.28, 0.32, 0.2, 0.01, 0.0, 0.03, 0.0], "other_optical_frequencies_cm-1": [72, 124, 150, 165, 167, 181, 201, 204, 225, 247, 279, 291, 310, 342, 357, 387, 427, 427, 451, 456, 531, 565, 595, 609, 642, 680, 975, 991, 1009, 1020, 1030, 1060, 1079, 1206], "highest_polar_longitudinal_frequency_cm-1": 1239}, "ground_state": {"method": "r²SCAN", "program": "dft", "energy_above_hull_meV_per_atom": 0, "magnetic_order": "none"}, "notes_on_the_results": {"notes": ["Of the 10.9 that the ions add to the mean permittivity, 2.33 comes from the vibration at 341 cm⁻¹ (kinetic energy 65% O and 32% Ti), 1.76 from that at 331 cm⁻¹ (59% O and 34% Ti) and 1.57 from that at 81 cm⁻¹ (49% Ca and 46% O). The polar vibrations' mean frequency, weighted by what each adds and taken over inverse squares, is 177 cm⁻¹.", "The lowest optical vibration's kinetic energy is 91% O, and the highest one's 67% O and 33% P.", "The structure's symmetry forbids piezoelectricity."]}, "run_times": {"this_property": ["r²SCAN DFPT Γ-point phonons, permittivity and Born charges with their ground state (35 atoms, 25 k-points, further k-points of its own for the field's response): 80 s on 16 vCPUs (AMD EPYC)."]}}